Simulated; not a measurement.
{"formula": "V3Pt", "space_group": "Pm-3n", "property": "shifts of the vibrations at Γ with pressure", "method": {"name": "harmonic modes at Γ, from force constants by displacements in r²SCAN, in cells with 2% less and more volume, with the shape and atoms relaxed, in the same magnetic order", "program": "The DFT code, with our own scripts for the modes and their slopes", "known_error": "In our only test on a metal, Sb, the slope was nearly twice the measured one, while in 14 insulators without moments, half of 62 measured slopes, all under 10 cm⁻¹ per GPa, were met within 0.4."}, "notes": ["A Grüneisen parameter is −d ln ν/d ln V, and a slope is that times the frequency over the bulk modulus, both at zero pressure and 0 K.", "In our tests, two codes' Grüneisen parameters differed by up to 0.15 for lines above 170 cm⁻¹, and mostly by up to 0.4 for those from 90 to 150, and none under 90 was compared. For a line near 90 cm⁻¹ that pressure softens fast, they were −5.9 and −4.4.", "The magnetic order lowers the symmetry, and so splits some lines. Their means are given.", "The k-points can move a metal's low modes far: in our tests a denser mesh raised one by half in one metal, and made a large imaginary one real in another.", "The values leave out spin–orbit coupling.", "The remaining notes are on the crystal's structure and ground state.", "r²SCAN can give a metal moments that are too large, or that the real one lacks, and can choose the wrong order."], "caution": "Some of these results are doubtful; see the notes after them.", "structure": {"cell": {"a": 4.794}, "sites": [["V", "6c", 0.25, 0, 0.5], ["Pt", "2a", 0, 0, 0]], "relaxed_in": "r²SCAN", "starting_structure": "a measured one from the Crystallography Open Database"}, "values": {"highest_mode_slope_cm-1_per_GPa": 1.2, "highest_mode_gruneisen_parameter": 0.9, "least_gruneisen_parameter_of_modes_from_50_cm-1": null, "modes": [{"frequency_cm-1": 99, "symmetry": "T2u", "allowed_in": "neither Raman nor infrared", "gruneisen_parameter": 0.9, "slope_cm-1_per_GPa": 0.4, "kinetic_energy_and_motion": "Pt 85%"}, {"frequency_cm-1": 157, "symmetry": "T1u", "allowed_in": "infrared", "gruneisen_parameter": 1.6, "slope_cm-1_per_GPa": 1.2, "kinetic_energy_and_motion": "V 98%"}, {"frequency_cm-1": 197, "symmetry": "T1u", "allowed_in": "infrared", "gruneisen_parameter": 2.11, "slope_cm-1_per_GPa": 1.9, "kinetic_energy_and_motion": "V 58%, Pt 42%"}, {"frequency_cm-1": 198, "symmetry": "T1g", "allowed_in": "neither Raman nor infrared", "gruneisen_parameter": null, "slope_cm-1_per_GPa": null, "kinetic_energy_and_motion": "V 100%"}, {"frequency_cm-1": 248, "symmetry": "T2g", "allowed_in": "Raman", "gruneisen_parameter": null, "slope_cm-1_per_GPa": null, "kinetic_energy_and_motion": "V 100%"}, {"frequency_cm-1": 260, "symmetry": "T2u", "allowed_in": "neither Raman nor infrared", "gruneisen_parameter": 2.18, "slope_cm-1_per_GPa": 2.7, "kinetic_energy_and_motion": "V 85%"}, {"frequency_cm-1": 266, "symmetry": "Eg", "allowed_in": "Raman", "gruneisen_parameter": null, "slope_cm-1_per_GPa": null, "kinetic_energy_and_motion": "V 100%"}, {"frequency_cm-1": 296, "symmetry": "A2g", "allowed_in": "neither Raman nor infrared", "gruneisen_parameter": 0.9, "slope_cm-1_per_GPa": 1.2, "kinetic_energy_and_motion": "V 100%"}], "bulk_modulus_GPa": 214}, "ground_state": {"method": "r²SCAN", "program": "dft", "energy_above_hull_meV_per_atom": 0, "magnetic_order": "antiferromagnetic"}, "notes_on_the_results": {"notes": ["The lines at 198, 248 and 266 cm⁻¹ move too unevenly on the two sides to have a single slope. Squeezing and stretching give Grüneisen parameters of 1.28 and 0.17 at 198 cm⁻¹; 1.88 and −2.59 at 248 cm⁻¹; −1.19 and 0.24 at 266 cm⁻¹. Any other figure for such a line is the mean of the two sides', and counts as no value.", "If it's really a metal, free electrons largely hide the infrared lines.", "A separate calculation of its harmonic spectrum, by frozen waves, found no imaginary mode at its own wavevectors."]}, "run_times": {"this_property": ["r²SCAN relaxation in a fixed cell, 6 runs (8 atoms, 864 k-points, spin-polarised): from 38 s (1 step) to 3.1 min (4 steps) on 16 vCPUs, summing to 11 min.", "r²SCAN finite-difference Γ-point phonons with their ground state, 3 runs (8 atoms, 864 k-points, spin-polarised): 36 to 74 min each on 16 vCPUs, summing to 2.8 h.", "r²SCAN finite-difference Γ-point phonons with their ground state, with its SCF unconverged (8 atoms, 864 k-points, spin-polarised): 41 min on 16 vCPUs (AMD EPYC).", "Together these used 58 vCPU-hours."]}}